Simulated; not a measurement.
{"formula": "LiCl", "space_group": "Fm-3m", "property": "the optical frequencies, with the atoms that move in each", "method": {"name": "lattice dynamics at Γ, starting from the crystal as relaxed in PBEsol", "program": "our DFT code", "run_in": "PBEsol", "as_run": ["Our DFT code calculated the vibrations at Γ by perturbation theory in PBEsol, for the relaxed crystal."], "in_general": "The harmonic frequencies at the zone centre of the primitive cell are calculated in the ground state's own method and magnetic order, for a metal or an insulator. They leave out the longitudinal shift, anharmonicity and the rest of the zone, so they can't show that a crystal is stable. Against 15 or more crystals' measurements, r²SCAN's and HSE06's highest frequency was typically 2 or 3% off, more if soft. Our DFT code gives the force constants, or VASP the forces on displaced atoms, from which our own scripts take them. The scripts impose the crystal's symmetry and the acoustic sum rule, and find the modes."}, "notes": ["Our DFT code calculated the vibrations at Γ by perturbation theory in PBEsol, for the relaxed crystal."], "values": {"lowest_optical_vibration_at_Γ_in_cm⁻¹": 206, "highest_vibration_at_Γ_without_the_longitudinal_shift_in_cm⁻¹": 206}, "structure": {"cell": {"a": 5.063}, "sites": [["Li", "4a", 0, 0, 0], ["Cl", "4b", 0.5, 0.5, 0.5]], "relaxed_in": "PBEsol", "starting_structure": "a measured one from the Crystallography Open Database"}, "notes_on_the_results": {"notes": ["Optical vibrations at Γ in cm⁻¹: 206 (×3). Its kinetic energy is 84% Li and 16% Cl. In a polar crystal these are the transverse frequencies.", "Each element's frequency in cm⁻¹, if one of its atoms moved in every primitive cell, all in step, with the other atoms held, as a root mean square over sites and directions: Li 189 and Cl 83. That leaves out the forces between an atom and its own copies, the nearest 3.6 Å away, so an atom that moved alone could be far faster. The root mean square of all the frequencies at Γ, with the three acoustic ones as zero, is 146 cm⁻¹."]}, "run_times": {"this_calculation": ["Our DFT code, PBEsol DFPT Γ-point phonons with their ground state (2 atoms, 7×7×7 k-mesh): 1 s on 4 vCPUs (Intel Xeon)."]}}